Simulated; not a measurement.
{"formula": "Mn2Ni3Rh3", "space_group": "Pmmm", "property": "relaxed structure and formation energy", "method": {"name": "r²SCAN", "program": "dft", "known_error": "On magnetic metals in our tests, it missed measured formation enthalpies by 0.08 eV per atom and volumes by 2% on average. Its competing phases and elements may have used any of our builds. Put on one zero, their energies agreed within 0.13 meV per atom in nine of ten, but about one magnetic run in fifty ended in another state."}, "notes": ["A learned potential took the relaxation's first steps, and DFT finished it. No distortion of lower symmetry was looked for, except any that an order of spins or orbitals brings, so the crystal may be unstable against one.", "The hull is built from a list of measured and predicted phases of these elements, in the same method. Most of those were relaxed by a learned potential and then loosely by DFT, which in a few left the potential's cell as it was.", "In our tests the cohesive energies of 22 transition metals missed by 0.4 eV per atom on average, and a compound carries its elements' errors in proportion.", "The states at the Fermi level are averaged over about 0.1 eV.", "A label such as Ni1 counts that element's sites, in the structure's order.", "The formation energy is relative to antiferromagnetic δ-Mn (lower in r²SCAN than its usual form), ferromagnetic fcc Ni and fcc Rh.", "Our list of phases has no other structure of this formula, so none was compared.", "r²SCAN can give a metal moments that are too large, or that the real one lacks, and can choose the wrong order."], "structure": {"cell": {"a": 3.723, "b": 3.729, "c": 7.242}, "sites": [["Mn", "2q", 0, 0, 0.2432], ["Ni", "1e", 0, 0.5, 0], ["Ni", "2t", 0.5, 0.5, 0.2466], ["Rh", "1b", 0.5, 0, 0], ["Rh", "1d", 0.5, 0, 0.5], ["Rh", "1g", 0, 0.5, 0.5]], "relaxed_in": "r²SCAN", "before_relaxation": {"source": "a calculated one from the Alexandria database", "space_group": "Pmmm", "cell": {"a": 3.742, "b": 3.745, "c": 7.222}, "sites": [["Mn", "2q", 0, 0, 0.2463], ["Ni", "1e", 0, 0.5, 0], ["Ni", "2t", 0.5, 0.5, 0.2449], ["Rh", "1b", 0.5, 0, 0], ["Rh", "1d", 0.5, 0, 0.5], ["Rh", "1g", 0, 0.5, 0.5]]}}, "values": {"formation_energy_eV_per_atom": -0.177, "energy_above_hull_meV_per_atom": 37, "cohesive_energy_eV_per_atom": 4.77, "band_gap_eV": 0.0, "states_at_fermi_level_per_eV_per_atom": 0.85, "unenhanced_sommerfeld_coefficient_mJ_per_K2_per_mol_of_atoms": 2.01, "density_g_per_cm3": 9.82, "volume_Å3_per_atom": 12.57, "magnetic_order": "antiferromagnetic", "kind_of_order_is_decided_in_this_method": true, "net_moment_μB_per_formula_unit": 0.0, "dimensions_of_bonding": 3, "is_polar": false, "nearest_neighbours_Å": {"Mn–Ni": 2.56, "Mn–Rh": 2.56, "Ni–Ni": 2.58, "Ni–Rh": 2.58}, "neighbours": {"Mn": "6 Rh (2 at 2.56 and 4 at 2.63 Å) and 6 Ni (2 at 2.56 and 4 at 2.63 Å) [cuboctahedron]", "Ni1": "4 Mn at 2.56 Å, 4 Ni at 2.58 Å and 4 Rh at 2.63 Å [cuboctahedron]", "Ni2": "2 Ni at 2.58 Å, 6 Rh (2 at 2.58, 2 at 2.61 and 2 at 2.62 Å) and 4 Mn at 2.63 Å [cuboctahedron]", "Rh1": "4 Mn at 2.56 Å and 8 Ni (4 at 2.58 and 4 at 2.63 Å) [cuboctahedron]", "Rh2": "4 Ni at 2.62 Å, 4 Mn at 2.63 Å and 4 Rh at 2.63 Å [cuboctahedron]", "Rh3": "4 Ni at 2.61 Å, 4 Mn at 2.63 Å and 4 Rh at 2.63 Å [cuboctahedron]"}, "shortest_distances_of_other_pairs_Å": {"Mn–Mn": 3.52}, "lowest_mixture_of_other_formulas": [{"formula": "MnNi3", "space_group": "Pm-3m", "share_of_atoms": 0.5, "formation_energy_eV_per_atom": -0.203, "structure_is_from": "the Materials Project"}, {"formula": "MnRh7", "space_group": "Fm-3m", "share_of_atoms": 0.333, "formation_energy_eV_per_atom": -0.129, "structure_is_by_analogy": true}, {"formula": "MnRh", "space_group": "Pm-3m", "share_of_atoms": 0.167, "formation_energy_eV_per_atom": -0.42, "structure_is_from": "the Materials Project"}], "energy_above_that_mixture_meV_per_atom": 37}, "run_times": {"relaxation_and_ground_state": ["The learned potential PET-OMat, first guess at the structure, which DFT may not use (8 atoms): 7 s on 4 vCPUs (Intel Xeon).", "r²SCAN single point, 7 runs (8 atoms, spin-polarised): from 12 s (100 k-points) to 31 s (448 k-points, light settings) on 4 vCPUs (AMD EPYC), summing to 2.5 min.", "r²SCAN single point, 18 runs (spin-polarised): from 14 s (16 atoms, 224 k-points, light settings) to 43 s (32 atoms, 112 k-points, light settings) on 16 vCPUs (AMD EPYC), summing to 6.3 min.", "r²SCAN relaxation, 5 runs (spin-polarised): from 18 s (8 atoms, 392 k-points, 6 steps) to 35 s (16 atoms, 196 k-points, 6 steps) on 16 vCPUs (AMD EPYC), summing to 2.2 min.", "r²SCAN single point with band energies (16 atoms, 462 k-points, bands at 226 k-points, spin-polarised): 62 s on 16 vCPUs (AMD EPYC).", "Together these used 2.7 vCPU-hours."]}}